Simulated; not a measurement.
{"formula": "Hf3CoGe3", "space_group": "C2/m", "property": "relaxed structure and formation energy", "method": {"name": "r²SCAN", "program": "dft", "known_error": "On alloys and other crystals with few anions or none in our tests, it missed measured formation enthalpies by 0.05 eV per atom and volumes by 1.5% on average. Its competing phases and elements may have used any of our builds. Put on one zero, their energies agreed within 0.13 meV per atom in nine of ten, but about one magnetic run in fifty ended in another state."}, "notes": ["A learned potential took the relaxation's first steps, and DFT finished it. No distortion of lower symmetry was looked for, except any that an order of spins or orbitals brings, so the crystal may be unstable against one.", "The values with spin–orbit coupling rest on a further run, with no atom moved. All the others leave it out.", "The hull is built from a list of measured and predicted phases of these elements, in the same method. Most of those were relaxed by a learned potential and then loosely by DFT, which in a few left the potential's cell as it was.", "In our tests the cohesive energies of 22 transition metals missed by 0.4 eV per atom on average, and a compound carries its elements' errors in proportion.", "The states at the Fermi level are averaged over about 0.1 eV.", "A label such as Hf1 counts that element's sites, in the structure's order.", "The formation energy is relative to hcp Hf, ferromagnetic fcc Co (lower in r²SCAN than its usual form) and diamond Ge.", "Our list of phases has no other structure of this formula, so none was compared.", "r²SCAN puts the magnetic metals Cr, Fe and Co too low in energy beside many of their compounds, so one that has been made can seem unstable, most of all where that element is among its competing phases. In our tests, the formation energies of CoSb, Co₂P, Zr₂Co, HfCo₂, FeGe, FeSi and Cr₃Si lay about 0.1 to 0.2 eV per atom above measured ones, but those of Pt's alloys with Cr or Fe (CrPt₃, FePt, FePt₃ and Fe₃Pt) lay about as far below."], "structure": {"cell": {"a": 9.81, "b": 3.862, "c": 13.246, "beta": 109.9}, "sites": [["Hf", "4i", 0.0157, 0, 0.3807], ["Hf", "4i", 0.1035, 0, 0.922], ["Hf", "4i", 0.2379, 0, 0.2345], ["Co", "4i", 0.2623, 0, 0.6184], ["Ge", "4i", 0.3512, 0, 0.4635], ["Ge", "4i", 0.3763, 0, 0.924], ["Ge", "4i", 0.4835, 0, 0.7637]], "relaxed_in": "r²SCAN", "before_relaxation": {"source": "a calculated one from the Alexandria database", "space_group": "C2/m", "cell": {"a": 9.878, "b": 3.882, "c": 13.31, "beta": 109.86}, "sites": [["Hf", "4i", 0.0154, 0, 0.38], ["Hf", "4i", 0.1037, 0, 0.9219], ["Hf", "4i", 0.2381, 0, 0.234], ["Co", "4i", 0.2629, 0, 0.6183], ["Ge", "4i", 0.3521, 0, 0.4636], ["Ge", "4i", 0.376, 0, 0.9238], ["Ge", "4i", 0.4837, 0, 0.7641]]}}, "values": {"formation_energy_eV_per_atom": -0.662, "energy_above_hull_meV_per_atom": 4, "cohesive_energy_eV_per_atom": 5.73, "band_gap_eV": 0.0, "states_at_fermi_level_per_eV_per_atom": 0.39, "unenhanced_sommerfeld_coefficient_mJ_per_K2_per_mol_of_atoms": 0.93, "density_g_per_cm3": 11.43, "volume_Å3_per_atom": 16.85, "magnetic_order": "none", "formation_energy_with_spin_orbit_eV_per_atom": -0.663, "band_gap_with_spin_orbit_eV": 0.0, "states_at_fermi_level_with_spin_orbit_per_eV_per_atom": 0.4, "dimensions_of_bonding": 3, "is_polar": false, "nearest_neighbours_Å": {"Co–Ge": 2.31, "Ge–Ge": 2.57, "Hf–Ge": 2.67}, "neighbours": {"Hf1": "7 Ge at 2.72 to 3.09 Å, 4 Co (1 at 2.73, 2 at 2.91 and 1 at 3.25 Å) and 4 Hf (1 at 3.28, 2 at 3.36 and 1 at 3.37 Å)", "Hf2": "7 Ge at 2.67 to 2.96 Å and 6 Hf at 3.28 to 3.56 Å", "Hf3": "6 Ge at 2.73 to 2.91 Å, 2 Co at 2.74 Å and 6 Hf at 3.28 to 3.56 Å", "Co": "4 Ge (2 at 2.31, 1 at 2.36 and 1 at 2.49 Å) and 6 Hf at 2.73 to 3.25 Å", "Ge1": "3 Co (2 at 2.31 and 1 at 2.49 Å), 1 Ge at 2.75 Å and 6 Hf at 2.80 to 3.09 Å", "Ge2": "2 Ge at 2.57 and 2.67 Å and 7 Hf at 2.67 to 2.96 Å", "Ge3": "1 Co at 2.36 Å, 1 Ge at 2.67 Å and 7 Hf at 2.72 to 2.91 Å"}, "shortest_distances_of_other_pairs_Å": {"Co–Co": 3.62}, "lowest_mixture_of_other_formulas": [{"formula": "Hf5Ge4", "space_group": "Pnma", "share_of_atoms": 0.429, "formation_energy_eV_per_atom": -0.763, "structure_is_from": "the Materials Project"}, {"formula": "HfCoGe", "space_group": "Pnma", "share_of_atoms": 0.429, "formation_energy_eV_per_atom": -0.63, "structure_is_from": "the Materials Project"}, {"formula": "HfGe2", "space_group": "Cmcm", "share_of_atoms": 0.143, "formation_energy_eV_per_atom": -0.479, "structure_is_from": "the Materials Project"}], "energy_above_that_mixture_meV_per_atom": 4}, "notes_on_the_results": {"notes": ["The relaxed crystal is itself among the listed phases, one from Alexandria.", "No lower state came from starting with parallel or opposed spins. The first, coarse run had moments, which died in the relaxation."]}, "run_times": {"relaxation_and_ground_state": ["The learned potential PET-OMat, first guess at the structure, which DFT may not use (14 atoms): 9 s on 4 vCPUs (AMD EPYC).", "r²SCAN single point, 5 runs (14 atoms): from 16 s (162 k-points, light settings) to 74 s (144 k-points, spin-polarised, light settings) on 4 vCPUs, summing to 3.1 min.", "r²SCAN single point, 8 runs: from 10 s (14 atoms, 192 k-points, light settings) to 2.3 min (28 atoms, 72 k-points, spin-polarised, light settings) on 16 vCPUs (AMD EPYC), summing to 6.6 min.", "r²SCAN relaxation (14 atoms, 200 k-points, spin-polarised, 7 steps): 6 s on one H100 GPU.", "r²SCAN relaxation (14 atoms, 200 k-points, spin-polarised, 7 steps): 4.2 min on 4 vCPUs (Intel Xeon 6975P-C).", "r²SCAN single point with band energies (14 atoms, 225 k-points, bands at 252 k-points): 24 s on 16 vCPUs (AMD EPYC).", "r²SCAN single point with density of states (14 atoms, 108 k-points, 864-point k-mesh for the density of states): 95 s on 4 vCPUs (Intel Xeon 6975P-C).", "r²SCAN+SOC single point with density of states (14 atoms, 108 k-points, 864-point k-mesh for the density of states): 79 s on 16 vCPUs (AMD EPYC).", "Together these used 2.8 vCPU-hours and 6 s of an H100."]}}